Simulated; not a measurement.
{"formula": "Sn2SeS", "space_group": "Pmn2_1", "property": "Seebeck coefficient against doping and temperature", "of": {"carriers": "holes"}, "method": {"name": "Boltzmann equation at a constant relaxation time, on r²SCAN's bands with spin–orbit coupling and without rVV10", "program": "The DFT code and BoltzTraP2 26.3.1", "known_error": "In our tests on 18 doped crystals with gaps under 1 eV in r²SCAN, it missed 76 measured coefficients by 24 μV/K in the median, and nine in ten by under 100. Our checks add no k-points between the lines that a note describes, so a value can occasionally be off by several times what they show, above all where many bands cross near an edge, as in a supercell."}, "notes": ["Each mass is that of one parabolic band with as many holes and the same conductivity or Seebeck coefficient. Those are of the holes alone, and count the undoped crystal's own among them.", "While one sign of carrier conducts, the coefficient depends on how the relaxation time changes with energy, and not on its length. The second set of values has scattering in proportion to the density of states, which in doped crystals missed measurements by more, nearly always falling short, and sometimes had the wrong sign.", "The highest power factor is sought among the dopings of 10¹⁷ to 10²¹ per cm³ that give the coefficient the carriers' own sign, and leave the Fermi level within 0.5 eV of the gap.", "Doping only moves the Fermi level in the static crystal's bands, which is crude at 10²¹ per cm³. Phonon drag and polarons are left out, and whether the crystal can be so doped or so heated isn't calculated."], "caution": "Some of these results are doubtful; see the notes after them.", "values": {"net_doping_per_cm3": [1e+18, 1e+19, 1e+20, 1e+21], "seebeck_coefficient_microvolt_per_K": {"300 K": [500, 302, 112, 26], "600 K": [572, 374, 183, 56], "900 K": [389, 422, 232, 89]}, "seebeck_coefficient_with_scattering_by_density_of_states_microvolt_per_K": {"300 K": [475, 278, 87, -8], "600 K": [540, 343, 151, -3], "900 K": [162, 376, 189, 15]}, "seebeck_coefficient_by_axis_microvolt_per_K": {"a": {"300 K": [505, 307, 120, 23], "600 K": [577, 379, 186, 52], "900 K": [486, 425, 232, 84]}, "b": {"300 K": [504, 315, 206, 67], "600 K": [714, 525, 336, 127], "900 K": [-354, 540, 382, 169]}, "c": {"300 K": [492, 294, 97, 22], "600 K": [558, 361, 170, 47], "900 K": [372, 408, 219, 75]}}, "conductivity_over_relaxation_time_1e18_per_ohm_m_s": {"300 K": [0.07, 0.7, 6.4, 40], "600 K": [0.06, 0.6, 5.6, 38], "900 K": [0.07, 0.52, 5.0, 36]}, "conductivity_over_relaxation_time_by_axis_1e18_per_ohm_m_s": {"a": {"300 K": [0.13, 1.3, 12, 75], "600 K": [0.11, 1.1, 11, 72], "900 K": [0.12, 1.0, 9.6, 67]}, "b": {"300 K": [0.0013, 0.012, 0.11, 8.8], "600 K": [0.0022, 0.022, 0.26, 9.1], "900 K": [0.015, 0.041, 0.45, 9.0]}, "c": {"300 K": [0.083, 0.83, 7.1, 36], "600 K": [0.065, 0.64, 5.8, 34], "900 K": [0.072, 0.53, 4.9, 31]}}, "undoped_seebeck_coefficient_microvolt_per_K": {"600 K": -199, "900 K": -174}, "undoped_seebeck_coefficient_with_scattering_by_density_of_states_microvolt_per_K": {"600 K": -554, "900 K": -341}, "undoped_seebeck_coefficient_by_axis_microvolt_per_K": {"a": {"600 K": 10, "900 K": 50}, "b": {"600 K": -877, "900 K": -679}, "c": {"600 K": -221, "900 K": -180}}, "undoped_conductivity_over_relaxation_time_1e18_per_ohm_m_s": {"600 K": 0.0019, "900 K": 0.054}, "undoped_conductivity_over_relaxation_time_by_axis_1e18_per_ohm_m_s": {"a": {"600 K": 0.0027, "900 K": 0.073}, "b": {"600 K": 0.00078, "900 K": 0.032}, "c": {"600 K": 0.0021, "900 K": 0.056}}, "undoped_carriers_of_each_sign_per_cm3": {"600 K": 1.2e+16, "900 K": 3.7e+17}, "fermi_level_below_the_valence_band_top_eV": {"300 K": [-0.09, -0.03, 0.06, 0.33], "600 K": [-0.23, -0.11, 0.03, 0.31], "900 K": [-0.39, -0.22, -0.02, 0.28]}, "conductivity_mass_in_electron_masses": {"300 K": [0.4, 0.4, 0.44, 0.7], "600 K": [0.47, 0.47, 0.5, 0.73], "900 K": [0.54, 0.54, 0.56, 0.79]}, "seebeck_mass_in_electron_masses": {"300 K": [1.1, 1.0, 0.89, 0.85], "600 K": [0.92, 0.92, 0.89, 0.96], "900 K": [0.91, 0.91, 0.91, 1.0]}, "highest_power_factor_over_relaxation_time_1e10_W_per_m_K2_s": {"300 K": 9.3, "600 K": 19, "900 K": 31}, "doping_at_that_power_factor_per_cm3": {"300 K": 5e+19, "600 K": 1e+20, "900 K": 3e+20}, "seebeck_coefficient_at_that_power_factor_microvolt_per_K": {"300 K": 172, "600 K": 162, "900 K": 155}, "gap_of_these_bands_eV": 0.85}, "structure": {"cell": {"a": 4.038, "b": 11.342, "c": 4.524}, "sites": [["Sn", "2a", 0, 0.1278, 0], ["Sn", "2a", 0, 0.6364, 0.2549], ["Se", "2a", 0, 0.3952, 0.349], ["S", "2a", 0, 0.9019, 0.8756]], "relaxed_in": "r²SCAN+rVV10", "starting_structure": "a calculated one from the Open Quantum Materials Database"}, "ground_state": {"method": "r²SCAN+rVV10", "program": "dft", "energy_above_hull_meV_per_atom": 5, "magnetic_order": "none"}, "notes_on_the_results": {"notes": ["The undoped crystal's own electrons and holes change the coefficient by 10 μV/K or more up to 10¹⁸ per cm³ at 900 K, and the second set's often at heavier doping and lower temperature too. Those values hang on the gap, and on giving electrons and holes the same relaxation time. r²SCAN usually makes a gap too narrow. HSE06 gives these bands a gap of 1.01 eV.", "The bands have a gap of 0.85 eV, against a gap of 0.88 eV without spin–orbit coupling.", "Within 0.3 eV of their top, the valence bands have maxima at a point near k = (0, 0.44, 0.43) (2 valleys), at the zone-boundary point k = (0, 0.5, 0.5) (one valley, in one spin–orbit branch, 0.10 eV lower) and at a point near k = (0.28, 0, 0) (2 valleys, in one spin–orbit branch, 0.29 eV lower). Here k is in the reciprocal axes of the conventional cell. Valleys with a barrier of under 15 meV between them count as one. Where the coupling parts the spins, a valley that is named for a point may lie beside it. Where two bands cross, the interpolation can make the crossing look like a valley.", "The sums count the calculated bands' states within 1.2 eV of the band edges, with BoltzTraP2's limit on the Fermi function's argument (fd._FD_XMAX) set to 60. For the second set, our script finds the mean squared velocity at each energy in bins of 0.005 meV, on up to eight randomly shifted k-meshes.", "BoltzTraP2 interpolated the bands from 1,121 k-points that symmetry leaves distinct, and misses further points near the edges by about 5 meV. The crystal's lattice planes lie up to 11.3 Å apart, so each k-point near a band edge was put on a line of 12 across the zone, at right angles to those planes. As a check, the sums were repeated with lines of half as many, and with a Fourier series that is smoother from one line to the next, each time with other random shifts. That changes the given tables of Seebeck coefficients and conductivities by 2% or less, with a coefficient's size taken as at least 86 μV/K and at most 500.", "The undoped values hang on the gap, and the coefficient above all on the assumption that electrons and holes have the same relaxation time. At 600 K they hold only for a perfect crystal, since a real one's defects can outnumber so few carriers. At 300 K so few carriers cross the gap that they aren't given.", "The values without an axis are for grains of all orientations side by side. It can conduct under 5% as well along b as it does at best, so the coefficient there is of little use, and a few carriers of the other sign can set it.", "The remaining notes are on the crystal's structure and ground state.", "At its size, the gap in r²SCAN+rVV10 is typically 20 to 40% too narrow, by our tests, and can be under half the real one."]}, "run_times": {"this_property": ["r²SCAN single point, 2 runs (8 atoms): 11 s (50 k-points) and 19 s (192 k-points) on 4 vCPUs (AMD EPYC).", "r²SCAN single point with band energies, 4 runs (8 atoms, 50 k-points): from 8 s (bands at 41 k-points) to 15 s (bands at 30 k-points) on 4 vCPUs (AMD EPYC), summing to 50 s.", "r²SCAN+SOC single point with band energies, 4 runs (8 atoms, 50 k-points): from 27 s (bands at 44 k-points) to 73 s (bands at 254 k-points) on 16 vCPUs (Intel Xeon), summing to 3.1 min.", "r²SCAN+SOC single point with band energies, 3 runs (8 atoms, 50 k-points): from 3.8 min (bands at 217 k-points) to 4.3 min (bands at 218 k-points) on 4 vCPUs (Intel Xeon), summing to 12 min.", "BoltzTraP2, band interpolation and Boltzmann transport, 3 runs (8 atoms, 16 bands): from 68 s to 1.9 min (both of those: 1,121 irreducible k-points) on 4 vCPUs (AMD EPYC), summing to 4.5 min.", "BoltzTraP2, band interpolation and search for valleys (8 atoms, 16 bands, 474 irreducible k-points): 19 s on 4 vCPUs (AMD EPYC).", "Together these used 2.0 vCPU-hours."]}}